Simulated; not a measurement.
{"formula": "MnFeRhGe", "space_group": "Pmn2_1", "property": "band gap", "method": {"name": "HSE06, without phonons or spin–orbit coupling", "program": "dft", "known_error": "In our tests HSE06 closed several narrow gaps, of up to 0.3 eV, and an optical one of 0.75 eV. A zero can also be false where the real crystal has a lower symmetry."}, "notes": ["The remaining notes are on the crystal's structure and ground state.", "r²SCAN puts the magnetic metals Cr, Fe and Co too low in energy beside many of their compounds, so one that has been made can seem unstable, most of all where that element is among its competing phases.", "r²SCAN can give a metal moments that are too large, or that the real one lacks, and can choose the wrong order."], "caution": "The crystal's structure or ground state is in some doubt; see the notes after the results.", "structure": {"cell": {"a": 4.11, "b": 4.158, "c": 6.151}, "sites": [["Mn", "2a", 0, 0.2334, 0], ["Fe", "2a", 0, 0.7348, 0.2455], ["Rh", "2a", 0, 0.7403, 0.7504], ["Ge", "2a", 0, 0.2487, 0.4997]], "relaxed_in": "r²SCAN", "starting_structure": "a calculated one from the Open Quantum Materials Database"}, "values": {"band_gap_eV": 0.0}, "ground_state": {"method": "r²SCAN", "program": "dft", "energy_above_hull_meV_per_atom": 145, "band_gap_eV": 0.0, "magnetic_order": "antiferromagnetic"}, "notes_on_the_results": {"notes": ["The remaining notes are on the crystal's structure and ground state.", "The crystal's relaxation began in space group F-43m with 4 atoms in the primitive cell, and didn't keep that symmetry.", "Against the structure on which the magnetic orders were first compared, the lowest one's relaxation strains the crystal by up to 4.7% and shifts atoms by up to 0.07 Å."]}, "run_times": {"this_property": ["HSE06 single point with band energies (16 atoms, 108 k-points, bands at 12 k-points, spin-polarised): 2.8 min on 16 vCPUs (AMD EPYC).", "HSE06 single point (16 atoms, 108 k-points, spin-polarised): 75 s on 16 vCPUs (AMD EPYC).", "Together these used 65 vCPU-minutes."]}}